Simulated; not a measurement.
{"formula": "C9H11BrN2O4", "space_group": "P2_1", "property": "Bader charges", "method": {"name": "r²SCAN+rVV10, with Bader's analysis of the density", "program": "our DFT code", "known_error": "In our tests on over 100 crystals, our DFT code's and VASP's mean charges of an element differed by 0.01 e in the median, and by about 0.3 e at most, in perchlorates, where our DFT code's match a calculation with all the electrons."}, "notes": ["Sites are numbered by element in the order of the structure's list, and are given only where an element's atoms differ by 0.05 e or more.", "A Bader charge is not an oxidation state: in a salt it's usually smaller, and in an alloy it also counts how the atoms share the space.", "Our own script averages the atoms' charges, and gives any maximum of the density on a bond between two like atoms of a non-metal or metalloid to those atoms.", "The remaining notes are on the crystal's structure and ground state.", "In a crystal of molecules, the gap in r²SCAN+rVV10 was typically 35 to 45% narrower than by G₀W₀ in our tests."], "structure": {"cell": {"a": 5.546, "b": 7.246, "c": 13.579, "beta": 92.55}, "sites": [["C", "2a", 0.0068, 0, 0.3454], ["C", "2a", 0.0704, 0.7808, 0.1348], ["C", "2a", 0.0925, 0.8014, 0.5994], ["C", "2a", 0.1116, 0.3759, 0.361], ["C", "2a", 0.1461, 0.6141, 0.6043], ["C", "2a", 0.2127, 0.0712, 0.3031], ["C", "2a", 0.2643, 0.2591, 0.3125], ["C", "2a", 0.2901, 0.9051, 0.142], ["C", "2a", 0.3796, 0.9494, 0.2479], ["H", "2a", 0.0246, 0.0379, 0.8299], ["H", "2a", 0.0328, 0.3534, 0.659], ["H", "2a", 0.0726, 0.1357, 0.1022], ["H", "2a", 0.1497, 0.5217, 0.3686], ["H", "2a", 0.2194, 0.0392, 0.01], ["H", "2a", 0.3052, 0.5607, 0.5703], ["H", "2a", 0.3726, 0.1696, 0.0929], ["H", "2a", 0.4251, 0.3145, 0.2806], ["H", "2a", 0.409, 0.8181, 0.2862], ["H", "2a", 0.4356, 0.8339, 0.1056], ["H", "2a", 0.4451, 0.5164, 0.7567], ["O", "2a", 0.1146, 0.6235, 0.1811], ["O", "2a", 0.1176, 0.3217, 0.9092], ["O", "2a", 0.2549, 0.0893, 0.5756], ["O", "2a", 0.397, 0.8592, 0.494], ["N", "2a", 0.2337, 0.0744, 0.0839], ["N", "2a", 0.2594, 0.9254, 0.5528], ["Br", "2a", 0.2727, 0.8247, 0.8814]], "relaxed_in": "r²SCAN+rVV10", "starting_structure": "a measured one from the Crystallography Open Database"}, "values": {"mean_charges_e": {"C": 0.24, "H": 0.25, "O": -0.86, "N": -0.39, "Br": -0.71}, "charges_of_unlike_sites_e": {"C1": -0.03, "C2": 1.71, "C3": 0.22, "C4": 0.02, "C5": -0.01, "C6": -0.02, "C7": -0.02, "C8": 0.3, "C9": 0.01, "H1": 0.61, "H2": 0.08, "H3": 0.48, "H4": 0.11, "H5": 0.48, "H6": 0.14, "H7": 0.48, "H8": 0.08, "H9": 0.08, "H10": 0.12, "H11": 0.06, "O1": -1.21, "O2": -1.24, "O3": -0.49, "O4": -0.48, "N1": -1.13, "N2": 0.35}, "mean_basin_volumes_Å3": {"C": 9.0, "H": 4.9, "O": 17.5, "N": 9.8, "Br": 40.7}}, "ground_state": {"method": "r²SCAN+rVV10", "program": "our DFT code", "energy_above_hull_meV_per_atom": 298, "magnetic_order": "none"}, "notes_on_the_results": {"notes": ["The basins leave out 3% of the cell, where the density is under 0.001 electrons per bohr³.", "The remaining notes are on the crystal's structure and ground state.", "Its volume ends 7% smaller than in the measured structure from which it began. The calculation leaves out thermal and zero-point expansion."]}, "run_times": {"this_property": ["Our DFT code, r²SCAN+rVV10 single point with Bader charges (54 atoms, 72 k-points): 53 s on 16 vCPUs (Intel Xeon)."]}}